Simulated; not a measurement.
{"formula": "Eu6OsO12", "space_group": "R-3", "property": "plasma frequency and Fermi velocity", "method": {"name": "r²SCAN", "program": "The DFT code and BoltzTraP2 26.3.1", "known_error": "In our tests on 28 metals, its plasma frequencies missed the measured ones by 13% in the median and were mostly too high, most of all in the magnets Fe and FeSn, at 1.7 and 2.6 times the measured."}, "notes": ["BoltzTraP2 interpolated the bands from 376 irreducible k-points. The sums over the Fermi surface are at 300 K, without spin–orbit coupling. The plasma frequency is Drude's, unscreened. All electrons are taken to have one mean free path λ, which isn't calculated. Correlations that make electrons heavier are left out.", "r²SCAN puts europium's filled 4f states too high, so the real crystal may be a semiconductor, with no Fermi surface.", "These are the figures of the magnetic order that is given, and can change much with that order.", "The remaining notes are on the crystal's structure and ground state.", "r²SCAN can make the volume of a compound of divalent Eu 5% too small. It also binds trivalent Eu too weakly, by about 0.6 eV for each Eu atom beyond its usual error, in our test against measurement.", "The magnetic orders were compared without spin–orbit coupling, which is strong on Os, and can change which is lowest.", "r²SCAN can give a metal moments that are too large, or that the real one lacks, and can choose the wrong order."], "caution": "The crystal's structure or ground state is in some doubt; see the notes after the results.", "structure": {"cell": {"a": 9.911, "c": 9.565}, "sites": [["Eu", "18f", 0.0464, 0.2563, 0.6498], ["Os", "3a", 0, 0, 0], ["O", "18f", 0.0334, 0.2261, 0.402], ["O", "18f", 0.0432, 0.1823, 0.8923]], "relaxed_in": "r²SCAN", "starting_structure": "a guess, made by putting other elements into another crystal's structure, and relaxing or resizing it with learned potentials"}, "values": {"plasma_frequency_eV": 0.52, "rms_fermi_velocity_1e5_m_per_s": 0.43, "resistivity_times_mean_free_path_1e-16_ohm_m2": 87.3, "lowest_plasma_frequency_eV": 0.5, "highest_plasma_frequency_eV": 0.56, "resistivity_times_mean_free_path_along_best_axis_1e-16_ohm_m2": 76.1, "resistivity_times_mean_free_path_along_worst_axis_1e-16_ohm_m2": 94.2, "spin_polarisation_of_current_percent": 100}, "ground_state": {"method": "r²SCAN", "program": "dft", "energy_above_hull_meV_per_atom": 0, "magnetic_order": "ferromagnetic", "kind_of_order_is_decided_in_this_method": false}, "notes_on_the_results": {"notes": ["The plasma frequency is 0.50 eV in the ab plane and 0.56 along c, with a root mean square of 0.52.", "The resistivity times λ is 94.2 × 10⁻¹⁶ Ω m² in the ab plane and 76.1 along c, with a harmonic mean of 87.3.", "The mean plasma frequency is 0.52 eV for the majority spin and 0.00 eV for the minority spin, which add in squares. In these sums the two spins have 0.78 and 0.00 states per eV and atom. With one relaxation time, the current's spin polarisation is 100%, in favour of the majority spin.", "The remaining notes are on the crystal's structure and ground state.", "Its Eu has a moment of about 6 μB, which marks it as trivalent, or nearly so. The real trivalent ion has no moment in its ground state, since its orbital moment, which is left out here, cancels its spin. r²SCAN also puts its one empty majority-spin 4f level at or just above the Fermi level, which closes any real gap or makes it far too narrow.", "The magnetic order is undecided, since the lowest states are too close to rank with confidence.", "The Os ions lie on a symmetry axis and, by a rough count from the net moment, may have their d level partly filled, and no run started from a Jahn–Teller distortion that alternates from ion to ion. So r²SCAN could have missed a gap that needs such a distortion, or an order of the orbitals or charges.", "r²SCAN puts europium's filled 4f states too high, which often closes a gap, and then makes its magnetic order unreliable. In that functional the crystal's electrons nearly fill whole bands, so the real one may well be a semiconductor.", "Spin–orbit coupling takes the ground state's density of states at the Fermi level from 0.71 to 0.53 per eV per atom. So large a change may come from a sharp peak, and is then unreliable."]}, "run_times": {"this_property": ["r²SCAN single point with band energies, 8 runs (19 atoms, 432 k-points, spin-polarised): from 28 s (bands at 50 k-points) to 2.4 min (bands at 160 k-points) on 16 vCPUs, summing to 7.1 min.", "BoltzTraP2, band interpolation and Boltzmann transport, 3 runs (19 atoms, 12 bands): from 6 s (50 irreducible k-points) to 8 s (376 irreducible k-points) on 4 vCPUs (AMD EPYC), summing to 20 s.", "Together these used 1.9 vCPU-hours."]}}